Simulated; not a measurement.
{"step": "SiFCH3* → SiCH3* + F*", "face": "C54-TiSi₂(131)", "about": "Part of a network of reactions for the thermal atomic layer deposition of TiSi2 on itself. The slab was cut from the crystal at rev-vdW-DF2's lattice (a = 4.805, b = 8.267, c = 8.541 Å), and is 7.5 Å thick, with its lowest 50% of atoms held and Si and Ti outermost. In rev-vdW-DF2 its surface energy is 10% above that of the lowest face that was tried, (111), at chemical potentials midway between those of the film's equilibria with its two neighbouring solids. In rev-vdW-DF2's tests of this slab with Cl, CO and an adatom, a finer k-mesh than the energies' moved an energy of adsorption by up to 0.01 eV (0.8%), a wider cell (where the site was the same) by 0.008 eV (0.5%), and more held layers by 0.01 eV (0.7%), where the percentages are of those energies' mean size. By rev-vdW-DF2's static energies this ending would take up more Si even at the film's Si-poor limit, so a lone fragment here binds to a face that would probably be partly covered. The film is taken to be this form of the crystal, though it may grow in another, or be amorphous.", "method": "Plane-wave PAW DFT in our DFT code. rev-vdW-DF2 made the structures and vibrations, from starts that learned potentials proposed, and r²SCAN+rVV10, optB88-vdW and RPBE are single points on those structures. optB88-vdW is close kin to rev-vdW-DF2, so their agreement shows little, and RPBE has no dispersion, so it binds large fragments too weakly. A star marks what is adsorbed. Each fragment is alone in its cell on a clean face, where a film that grows is crowded and rough. Energies are electronic, with no zero-point energy unless they say so. The slab is Ti24Si48, with its lowest 36 atoms held, in a cell of 1.11 nm² by 25 Å, with a dipole correction. Its k-mesh is 2×2 shifted for structures and 3×3 shifted for energies, which are extrapolated from a Gaussian smearing of 0.2 eV. Each energy had a search for lower electronic states. rev-vdW-DF2's also tested for a magnet, and the other methods have spin only where it found one. Wavenumbers are with the slab held still, so by the reduced mass the stretch of a bond to one of its atoms is too low, by up to about half where that atom is much the lighter. Reactants and products are each at their lowest found, and apart, from runs that aren't among those timed here. Atoms count as bonded within 1.22 times the sum of their covalent radii plus 0.1 Å, and hollows of different stacking aren't told apart.", "search": "The learned potential PET-MAD began 18 scans and 40 guesses with the bonds half made, and refined the lowest, which it also tried at 24 other places. Another learned potential climbed from 32 copies of the lowest tops. DFT tried 2 of the lowest paths, and a lower one may exist. Moves between sites and conformers are taken to be faster than the step. One calculator jumped between all these structures, which is the likely cause of any warning on its trajectory's energy.", "known_errors": ["Against 15 barriers of small molecules on Ru, Rh, Ir and NiAl, derived from measurements (three are those of functionals that match molecular beams, one of them RPBE), the mean absolute error was 0.41 eV (46% of the mean size) in rev-vdW-DF2, 0.50 (55%) in r²SCAN+rVV10, 0.35 (39%) in optB88-vdW and 0.16 (18%) in RPBE. On average rev-vdW-DF2 put the 7 from the gas 0.56 eV (77%) too low, the 5 splittings on the surface 0.29 eV (31%) too low and the 3 recombinations 0.28 eV (22%) too high. In rev-vdW-DF2, 29 differences between them of over 0.2 eV (0.87 on average) were 58% off, and 86% had the right sign. So rev-vdW-DF2 missed our pass mark (0.2 eV and 25%, with differences under 50% off and 85% right in sign). RPBE met it. Trends between faces are barely tested. No measured case had a halogen, a precursor or a large ligand, or was on Mo or a silicide.", "A random 162 steps were searched again on PET-MAD alone, about three times as hard and from another seed. In rev-vdW-DF2 its top was over 0.1 eV lower (about 14% of a typical barrier) in 24, and that much higher in 11. Only 10 of the lower ones were converged saddles that lead to the products, and those were at most 0.5 eV lower.", "As a test of the program alone, VASP made r²SCAN+rVV10 single points on the same structures for 1099 steps of smaller fragments without spin. Its barriers differed from our DFT code's by a mean 0.004 eV (0.6% of their mean size), and by at most 0.03."], "outcome": "On the lowest proposed path DFT found no saddle, and its start relaxed straight to the products. The top is no stationary point: DFT relaxed it with its reacting coordinates held where PET-MAD's path was highest, and with springs on any other bond within the adsorbate that was about to part.", "rates": {"about": "By transition-state theory, at kT/h over the highest in free energy of the top and the two sides, with no tunnelling, diffusion or count of equivalent paths. Where two fragments meet, a constant is per site, and is to be multiplied by both coverages. The adsorbate's atoms vibrate harmonically on a rigid slab, with imaginary modes and those under 50 cm⁻¹ raised to that, which understates the entropy of what is loosely bound.", "°C": [200, 300, 400], "backward": {"rev-vdW-DF2_zero_point_change_to_the_top_eV": -0.01, "rev-vdW-DF2_prefactor_over_the_top_at_300_°C_per_s": "2.1e+12", "log10_rate_constant_per_s": {"rev-vdW-DF2": [6.9, 7.8, 8.5], "r²SCAN+rVV10": [7.0, 8.0, 8.6], "optB88-vdW": [6.7, 7.7, 8.4], "RPBE": [5.8, 6.9, 7.7], "range": [1.2, 1.1, 0.9], "range_without_RPBE": [0.3, 0.3, 0.2]}}}, "in_rev-vdW-DF2": {"apart": {"SiCH3*": "Si to 3 Si and 2 Ti", "F*": "F to 1 Ti"}, "along_the_path": {"top": {"eV_against_the_top_on_the_structures_mesh": 0.0, "parting_Si5–F6_Å": 1.97, "bonded": "Si to 3 Si and 2 Ti; F to 1 Ti"}, "after": {"eV_against_the_top_on_the_structures_mesh": -0.41, "parting_Si5–F6_Å": 3.07, "bonded": "Si to 3 Si and 2 Ti; F to 1 Ti"}}, "at_the_top": {"bonds_to_the_slab_Å": {"Si5–Si(s)": [2.35, 2.42, 2.58], "Si5–Ti(s)": [2.8, 2.91], "F6–Ti(s)": [2.0]}, "own_bonds_Å": {"C1–H2": 1.1, "C1–H3": 1.1, "C1–H4": 1.1, "C1–Si5": 1.89, "Si5–F6": 1.97}, "bader_charge_e": -0.43, "bader_charges_e": {"C1": -0.7, "H2": 0.04, "H3": 0.0, "H4": 0.05, "Si5": 0.99, "F6": -0.81}, "work_function_eV": {"clean": 4.38, "with_it": 4.33}, "d_band_centre_of_the_bonded_atoms_when_clean_eV": 0.95, "largest_move_of_a_slab_atom_Å": 0.16, "wavenumbers_cm-1": "64i 41i 81 135 162 186 270 294 422 677 742 755 1226 1383 1396 2926 2995 3039", "structure_Å": "C1 0.00 0.00 2.85; H2 -0.90 0.62 3.00; H3 -0.32 -1.06 2.91; H4 0.72 0.19 3.66; Si5 0.73 0.42 1.16; F6 2.49 0.84 1.91; Si(s) 1.74 -0.81 -0.67; Si(s) -1.17 0.45 -0.58; Si(s) 0.50 2.43 -0.02; Ti(s) 3.18 1.20 0.06; Ti(s) -0.45 -1.93 -0.09"}}, "notes": ["SiFCH3* has no energy, as it relaxed to SiCH3* + F*.", "Another path has a saddle in rev-vdW-DF2, at +0.59 eV from this top."], "run_times": ["a search for a fragment's poses with the learned potential PET-MAD (78 atoms): 807 s on 16 vCPUs (Intel Xeon).", "a search for a step's saddles with the learned potential PET-MAD (78 atoms): 900 s on 16 vCPUs (AMD EPYC).", "rev-vdW-DF2 search for a saddle and its ends in our DFT code, with the learned potential PET-MAD choosing the steps, 2 runs (78 atoms): 165 to 578 s each on 16 vCPUs (AMD EPYC, Intel Xeon).", "rev-vdW-DF2 relaxation of a slab in our DFT code (72 atoms): 31 s on 16 vCPUs (AMD EPYC).", "rev-vdW-DF2 single point on a slab in our DFT code, with a search for lower electronic states, 3 runs (72 to 78 atoms): 14 to 344 s each on 16 vCPUs (AMD EPYC).", "r²SCAN+rVV10 single point on a slab in our DFT code, with a search for lower electronic states, 2 runs (72 to 78 atoms): 104 to 106 s each on 16 vCPUs (AMD EPYC).", "optB88-vdW single point on a slab in our DFT code, with a search for lower electronic states, 2 runs (72 to 78 atoms): 31 to 60 s each on 16 vCPUs (AMD EPYC, Intel Xeon).", "RPBE single point on a slab in our DFT code, with a search for lower electronic states, 2 runs (72 to 78 atoms): 30 to 40 s each on 16 vCPUs (AMD EPYC, Intel Xeon).", "searches for saddles and their ends with a learned potential, and not DFT (78 atoms): 38 s on one shared H100.", "rev-vdW-DF2 force constants of an adsorbate by finite differences in our DFT code (78 atoms): 753 s on 16 vCPUs (Intel Xeon)."]}